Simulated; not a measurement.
{"formula": "Na2S2O3", "space_group": "P2_1/c", "property": "point defect", "of": {"defect": "N on O's site", "site": ["O", "4e", 0.1182, 0.0372, 0.824]}, "method": {"name": "r²SCAN supercell at one k-point, searched from several starting structures in PBEsol, corrected for its size, and set against HSE06's band edges", "program": "VASP 6.6.1, with our DFT code for the band edges and the permittivity, and pydefect 0.10.1 for the correction", "known_error": "Twenty-four acceptors' levels were 0.26 eV from measured ones on average, and mostly too deep; formation energies were 0.5 eV off for Schottky and Frenkel pairs, nearly all in halides, and a like calculation of neutral oxygen vacancies was 0.8 eV off."}, "notes": ["Only the nearest neighbours are listed, so longer bonds may be left out.", "The remaining notes are on the crystal's structure and ground state.", "The gap in r²SCAN is typically 20 to 30% too narrow, by our tests."], "caution": "Some of these results are doubtful; see the notes after them.", "structure": {"cell": {"a": 8.48, "b": 8.077, "c": 6.4, "beta": 96.81}, "sites": [["Na", "4e", 0.0464, 0.1967, 0.1236], ["Na", "4e", 0.4177, 0.6261, 0.7046], ["S", "4e", 0.2331, 0.5479, 0.2044], ["S", "4e", 0.2883, 0.1047, 0.4753], ["O", "4e", 0.1182, 0.0372, 0.824], ["O", "4e", 0.1634, 0.7041, 0.1163], ["O", "4e", 0.3834, 0.5857, 0.3394]], "relaxed_in": "r²SCAN", "starting_structure": "a measured one from the Crystallography Open Database"}, "values": {"stable_charges": null, "transition_levels": null, "formation_energy_with_fermi_level_at_valence_band_top_eV": null, "formation_energy_with_fermi_level_in_mid_gap_eV": null}, "ground_state": {"method": "r²SCAN", "program": "our DFT code", "energy_above_hull_meV_per_atom": 44, "magnetic_order": "none"}, "notes_on_the_results": {"notes": ["Charges from +3 to −1 were calculated, in a supercell of 56 atoms whose images lie 10.0 Å apart. There, at one mean-value k-point, away from Γ, VASP relaxed 19 defect structures with PBEsol, and then, with r²SCAN, the best at each charge that the defect held. A relaxation stops, often at its first step in the second functional, once it is predicted to gain under 4 meV more in the first or 8 meV in the second, and that gain is counted. One that runs out of steps may have up to 50 meV left. The size correction (after Kumagai and Oba) uses a static permittivity of 5.3 to 6.7 by axis. Of three sites it is on the one that is lowest at a charge of −1, by 0.07 and 0.09 eV in PBEsol. Its other charges were started only there, and on another site its levels may differ.", "The band edges are HSE06's, by our DFT code, 5.7 eV apart. Aligned by the mean electrostatic potential, HSE06's valence-band top lies 0.55 eV below r²SCAN's, and its conduction-band bottom 0.29 eV above r²SCAN's, whose gap is 4.84 eV with the supercell's settings. Unless it is said below, a deep level stays put while those edges move, so its depth changes by that edge's shift.", "The defect's levels aren't settled, since at a charge of +3 the whole cell rearranged. Started from the same rearrangement, the perfect supercell gains nothing that matters in PBEsol, so the rearrangement is the defect's own, and reaches too far for this cell.", "The study goes on without counting those runs of the defect, so none of the numbers below is settled. That leaves no calculated state at a charge of +3, though one there may be stable. It may lie far lower, so any formation energy below may be far too high, and any charge beyond those that were calculated is a guess. As the Fermi level rises through the gap, the defect's charge goes from +2 to +1, then 0, then −1. (+2/+1) lies 0.40 eV above the valence-band top and 5.28 eV below the conduction-band bottom. (+1/0) lies 1.61 eV above the valence-band top and 4.08 eV below the conduction-band bottom. (0/−1) lies 2.11 eV above the valence-band top and 3.58 eV below the conduction-band bottom. A missing state could only deepen the acceptor level.", "At a charge of −1, it has 1 S at 1.47 Å, where O had 1 S at 1.48 Å. At a charge of 0, with one unpaired electron and 66% of the atoms' spin on one N, it has 1 S at 1.54 Å, where O had 1 S at 1.48 Å. At a charge of +1, it has 2 S at 1.60 to 1.70 Å, where O had 1 S at 1.48 Å, and lies 1.8 Å off the site, and one O atom has moved 1.8 Å towards the defect's site. At a charge of +2, with one unpaired electron and 80% of the atoms' spin on one N and one S, it has 2 S at 1.62 to 1.71 Å, where O had 1 S at 1.48 Å, and lies 1.8 Å off the site, and one O atom has moved 1.8 Å towards the defect's site.", "Formation energy, not settled: 2.63 eV with the Fermi level in mid-gap (1.36 eV at the valence-band top and −0.21 eV at the conduction-band bottom), under the conditions of growth that favour the defect most, with chemical potentials, counted from the elements at 0 K, of −1.03 eV for N and −2.39 eV for O, in equilibrium with N₂ gas at 1000 K and 1 bar, solid Na₂S₅ from the Materials Project, solid Na₂SO₄ from the Materials Project and solid NaS₂ from the Materials Project. Where the energy is below zero, the defect would form until it had moved the Fermi level. These energies put the crystal 44 meV per atom above its competing phases of other formulas, so it is taken as level with them, which narrows the chemical potentials' range or fixes them.", "At a charge of 0 the defect can capture an electron from the conduction-band bottom, which frees 3.58 eV. Its luminescence isn't settled, since its levels aren't, so these numbers are only for information. The atoms then move, by 2.8 amu^½ Å in mass-weighted distance, and give 1.22 eV to phonons, so the emission peaks at 2.36 eV. Of that relaxation, 0.42 eV is the correction for the cell's size, mostly for the ions' polarisation beyond it. The motion and its forces are only those within the cell. By the forces that set off that motion, the phonons' mean energy is 78 meV, and so the Huang–Rhys factor is 16. That makes the band 0.72 eV wide at half its height in the cold, and 0.76 eV at 300 K. The two states' parabolas cross 1.1 eV up, which is the classical barrier to capture without light. Any error in HSE06's gap passes into these energies.", "At a charge of +3 at least one starting structure didn't settle, or rearranged the whole cell, and is left out.", "These further numbers aren't settled. A state at a charge of +3 isn't counted, since the whole cell rearranged. If it is counted, then by r²SCAN's own states, at +3, +2, +1, 0 and −1, the uncounted state at a charge of +3 misses being stable by 0.10 eV."]}, "run_times": {"this_property": ["Our DFT code, r²SCAN single point (28 atoms, 24 k-points): 21 s on 4 vCPUs (Intel Xeon).", "Our DFT code, HSE06 single point with band energies (28 atoms, 12 k-points, bands at 2 k-points): 82 s on 16 vCPUs (Intel Xeon).", "Our DFT code, r²SCAN single point with band energies (28 atoms, 54 k-points, bands at 4 k-points): 9 s on 16 vCPUs (Intel Xeon).", "Our DFT code, r²SCAN DFPT Γ-point phonons, permittivity and Born charges with their ground state (28 atoms, 24 k-points, further k-points of its own for the field's response): 1.9 min on 16 vCPUs (Intel Xeon).", "pydefect, finite-size charge corrections, 22 runs: 1 to 2 s each on 4 vCPUs, summing to 42 s.", "Its runs, timed or not, include those on the perfect crystal, and any on an element, but not those behind its hull of competing phases."]}}